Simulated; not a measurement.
{"formula": "Sc3Pd4Ge4", "space_group": "Immm", "property": "optical response and colour of a metal", "method": {"name": "r²SCAN", "program": "dft", "known_error": "In our tests on 21 metals, its reflectance near 633 nm missed the measured one by 4 percentage points in the median, but by 19 to 28 in copper, TiN and AuAl₂, and in an earlier test by 38 in VN."}, "notes": ["The spectrum is that of independent particles, without local fields or spin–orbit coupling. The free electrons' damping isn't calculated, but taken as 0.1 eV. The transitions between bands are smeared by 0.1 eV, and their lifetimes, which would smooth peaks and dips, are left out.", "A reflectance is a flat surface's at normal incidence, and the colour is that of its mirror reflection in daylight. They and ε are means over polarisations. The film is free-standing and has that mean ε, and the sunlight is AM1.5G. The sphere is far smaller than the wavelength, and a value for a range is a mean over photon energy.", "The lowest plasmon is taken as the first energy at which ε₁ rises through zero with an ε₂ under 2, or under 5 if that zero is sharp. The strongest peak of energy loss can lie far higher. Over 8 eV ε₁ often grazes zero, so the plasmon can be many eV wide, and another zero could have counted. Its energy hasn't been tested against measurement."], "values": {"unscreened_plasma_energy_of_free_electrons_eV": 2.98, "least_unscreened_plasma_energy_over_polarisations_eV": 2.34, "polarisation_of_plasmon_and_onset": "along a", "lowest_plasmon_eV": 16.2, "interband_onset_eV": null, "reflectance_percent": {"450 nm": 49, "550 nm": 51, "633 nm": 51, "650 nm": 51}, "permittivity_at_633_nm": {"ε1": 6.3, "ε2": 21}, "interband_ε2": {"0.5 eV": 27, "0.75 eV": 20, "1 eV": 15, "1.25 eV": 23, "1.5 eV": 25, "2 eV": 21, "3 eV": 15, "5 eV": 7.7}, "colour_CIELAB": {"L*": 76, "a*": 1, "b*": 1, "C*": 2}, "sunlight_absorbed_by_an_opaque_piece_percent": 49, "daylight_through_a_10_nm_film_percent": 23, "width_of_hyperbolic_range_eV": 0.0, "absorption_of_a_small_sphere_in_water_um2_per_um3": {"400 to 700 nm": 13, "700 to 1350 nm": 4.5}, "mean_interband_ε2_from_800_to_2500_nm": 21}, "structure": {"cell": {"a": 4.007, "b": 6.991, "c": 13.428}, "sites": [["Sc", "2a", 0, 0, 0], ["Sc", "4j", 0.5, 0, 0.3769], ["Pd", "8l", 0, 0.2983, 0.3255], ["Ge", "4h", 0, 0.1865, 0.5], ["Ge", "4i", 0, 0, 0.22]], "relaxed_in": "r²SCAN", "starting_structure": "a calculated one from the Alexandria database"}, "ground_state": {"method": "r²SCAN", "program": "dft", "energy_above_hull_meV_per_atom": 9, "magnetic_order": "none"}, "notes_on_the_results": {"notes": ["The free electrons' plasma energy is 2.98 eV (3.5 along a, 2.3 along b and 3.0 along c). The plasmon is given for light polarised along a, where the crystal conducts best. That polarisation's ε₁ first rises through zero at 0.88 eV, but with an ε₂ of 17 that is too damped to count as a plasmon. The lowest zero that is sharp, or has little loss, is the plasmon at 16.20 eV.", "Up to 8 eV, the mean ε₂ of the transitions between bands has a local peak of 26 at 1.4 eV. For light polarised along a, the ε₂ of the transitions between bands is already over 1 at 0.3 eV, the lowest energy that is looked at, so no onset is given. A clear window, in which it stays under 1 just above the plasmon, is looked for only where the plasmon lies under 5 eV.", "At 633 nm, depending on the polarisation, it reflects 48% along a, 55% along b and 50% along c, a contrast of 6 points by the unrounded values.", "The absorption of a small sphere of it in water has no strong, clear peak between 0.5 and 5 eV, but rises to 63 μm² per μm³ by 5 eV. The sphere's plasmon needs ε₁ near −3.5 and a small ε₂.", "From 3.72 eV to 4.79 eV, ε₁ is negative for one polarisation and positive for another, and that is the widest of several such stretches. But to count as hyperbolic it has to be larger in size than ε₂ in both, and no such range is 0.05 eV wide. Within that stretch it comes nearest at 4.52 eV, where ε is 0.87 + 8.7i along a, −0.61 + 8.8i along b and −1.7 + 8.3i along c."]}, "run_times": {"this_property": ["r²SCAN single point with independent-particle optics (11 atoms, 432 k-points, 173 bands, k·p interpolation between the k-points): 3.1 min on 4 vCPUs (AMD EPYC)."]}}